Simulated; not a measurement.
{"formula": "CuZnGe2O6", "space_group": "C2/c", "property": "Bader charges", "method": {"name": "r²SCAN+U (U = 3 eV on Cu), with Bader's analysis of the density", "program": "our DFT code", "known_error": "In our tests on over 100 crystals, our DFT code's and VASP's mean charges of an element differed by 0.01 e in the median, and by about 0.3 e at most, in perchlorates, where our DFT code's match a calculation with all the electrons."}, "notes": ["A Bader charge is not an oxidation state: in a salt it's usually smaller, and in an alloy it also counts how the atoms share the space.", "Our own script averages the atoms' charges, and gives any maximum of the density on a bond between two like atoms of a non-metal or metalloid to those atoms.", "The remaining notes are on the crystal's structure and ground state.", "In our tests on ten oxides and oxychlorides of divalent Cu, the gap in r²SCAN with a U missed measured ones by 0.4 eV on average, and was from 1.0 too narrow to 0.4 too wide.", "r²SCAN+U can choose the wrong magnetic order, or give one to a crystal that really has none."], "caution": "The crystal's structure or ground state is in some doubt; see the notes after the results.", "structure": {"cell": {"a": 9.786, "b": 9.078, "c": 5.162, "beta": 103.98}, "sites": [["Cu", "4e", 0, 0.2671, 0.25], ["Zn", "4e", 0, 0.907, 0.25], ["Ge", "8f", 0.1991, 0.4072, 0.7728], ["O", "8f", 0.1173, 0.0896, 0.1344], ["O", "8f", 0.1157, 0.2548, 0.6058], ["O", "8f", 0.14, 0.4338, 1.0715]], "relaxed_in": "r²SCAN+U (U = 3 eV on Cu)", "starting_structure": "a calculated one from the Alexandria database"}, "values": {"mean_charges_e": {"Cu": 1.31, "Zn": 1.42, "Ge": 2.46, "O": -1.27}, "mean_basin_volumes_Å3": {"Cu": 9.4, "Zn": 8.6, "Ge": 7.8, "O": 12.9}}, "ground_state": {"method": "r²SCAN+U", "program": "our DFT code", "energy_above_hull_meV_per_atom": 39, "magnetic_order": "antiferromagnetic"}, "notes_on_the_results": {"notes": ["The remaining notes are on the crystal's structure and ground state.", "The crystal's relaxation moved far from the starting structure."]}, "run_times": {"this_property": ["Our DFT code, r²SCAN+U single point with Bader charges (20 atoms, 180 k-points, spin-polarised): 56 s on 16 vCPUs (AMD EPYC)."]}}